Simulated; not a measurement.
{"formula": "VHP2O7", "space_group": "P2_1", "property": "band gap", "method": {"name": "HSE06, without phonons or spin–orbit coupling", "program": "dft", "known_error": "In our tests on seven magnetic oxides of Ti or V, HSE06's gap was 0.9 to 2.2 eV wider than the measured one."}, "notes": ["Excitations within a partly filled d shell can absorb light far below this gap.", "Coordinates of k are in the reciprocal axes of the conventional cell.", "The remaining notes are on the crystal's structure and ground state.", "r²SCAN+U can choose the wrong magnetic order, or give one to a crystal that really has none."], "caution": "The crystal's structure or ground state is in some doubt; see the notes after the results.", "structure": {"cell": {"a": 4.914, "b": 7.801, "c": 7.253, "beta": 111.29}, "sites": [["V", "2a", 0.042, 0, 0.2343], ["H", "2a", 0.2237, 0.1853, 0.9221], ["P", "2a", 0.3638, 0.8197, 0.9583], ["P", "2a", 0.3597, 0.7108, 0.5785], ["O", "2a", 0.2219, 0.6521, 0.9723], ["O", "2a", 0.1867, 0.5563, 0.5932], ["O", "2a", 0.2472, 0.9743, 0.027], ["O", "2a", 0.2423, 0.8033, 0.3825], ["O", "2a", 0.3155, 0.1748, 0.3662], ["O", "2a", 0.2939, 0.3032, 0.9141], ["O", "2a", 0.3424, 0.8538, 0.7394]], "relaxed_in": "r²SCAN+U (U = 1 eV on V)", "starting_structure": "a calculated one from the Open Quantum Materials Database"}, "values": {"band_gap_eV": 3.18, "gap_type": "direct", "valence_top_at": "zone-boundary point k = (0.5, 0, 0)", "conduction_bottom_at": "zone-boundary point k = (0.5, 0, 0)", "least_direct_gap_eV": 3.18, "sizes_of_the_largest_moments_within_atomic_spheres_μB": {"V": 1.51}}, "ground_state": {"method": "r²SCAN+U", "program": "dft", "energy_above_hull_meV_per_atom": 21, "band_gap_eV": 1.55, "magnetic_order": "ferromagnetic", "kind_of_order_is_decided_in_this_method": false}, "notes_on_the_results": {"notes": ["Both edges belong to the majority spin.", "The remaining notes are on the crystal's structure and ground state.", "The crystal lies 21 meV per atom above another structure of this formula, one built by analogy with a form of FeHP₂O₇, in space group P2_1/c.", "The magnetic order is undecided, since the lowest states are too close to rank with confidence.", "The gap depends on the order: in r²SCAN+U and on the same k-points, another state, with opposed spins and no net moment, has a gap that is 0.18 eV wider."]}, "run_times": {"this_property": ["HSE06 single point with band energies (22 atoms, 36 k-points, bands at 6 k-points, spin-polarised): 99 s on 16 vCPUs (Intel Xeon)."]}}